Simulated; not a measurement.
{"fragment": "Al(CH3CH(CH2)CH3)(CH2CHCH2)", "formula": "AlC7H14", "abbreviations": {"CH3CH(CH2)CH3": "isobutyl, C4H9"}, "face": "RhAl(110)", "about": "Part of a network of reactions for the thermal atomic layer deposition of RhAl on itself. The slab was cut from the crystal at rev-vdW-DF2's lattice (a = 2.990 Å), and is 6.4 Å thick, with its lowest 50% of atoms held and Al and Rh outermost. In rev-vdW-DF2 it had the lowest surface energy of 8 endings of 5 low-index faces that aren't polar, each in its smallest cell, at chemical potentials midway between those of the film's equilibria with its two neighbouring solids. In rev-vdW-DF2's tests of this slab with Cl, CO and an adatom, a finer k-mesh than the energies' moved an energy of adsorption by up to 0.04 eV (2.3%), a wider cell (where the site was the same) by 0.009 eV (0.5%), and more held layers by 0.06 eV (3.7%), where the percentages are of those energies' mean size.", "method": "Plane-wave PAW DFT. rev-vdW-DF2 made the structures and vibrations, from starts that learned potentials proposed, and r²SCAN+rVV10, optB88-vdW and RPBE are single points on those structures. optB88-vdW is close kin to rev-vdW-DF2, so their agreement shows little, and RPBE has no dispersion, so it binds large fragments too weakly. A star marks what is adsorbed. Each fragment is alone in its cell on a clean face, where a film that grows is crowded and rough. Energies are electronic, with no zero-point energy unless they say so. The slab is Al32Rh32, with its lowest 32 atoms held, in a cell of 1.01 nm² by 25 Å, with a dipole correction. Its k-mesh is 2×2 shifted for structures and 3×3 for energies, which are extrapolated from a Gaussian smearing of 0.2 eV. Each energy had a search for lower electronic states. rev-vdW-DF2's also tested for a magnet, and the other methods have spin only where it found one. Free molecules and solids were relaxed in rev-vdW-DF2 too, in cells and meshes of their own, and each method has one cutoff for them and the slab. Atoms count as bonded within 1.22 times the sum of their covalent radii plus 0.1 Å, and hollows of different stacking aren't told apart. Wavenumbers are with the slab held still, so by the reduced mass the stretch of a bond to one of its atoms is too low, by up to about half where that atom is much the lighter.", "search": "The learned potential PET-MAD relaxed 112 starts, which were made by docking it at random sites. It then tried 96 changes to the lowest. Another learned potential relaxed 144 more starts. DFT relaxed 5 of the proposed structures.", "known_errors": ["Against 9 binding energies of H, O and small molecules on Ru, Rh and Ir, derived from measurements, the mean absolute error was 0.33 eV (29% of the mean size) in rev-vdW-DF2, 0.49 (43%) in r²SCAN+rVV10, 0.33 (29%) in optB88-vdW and 0.29 (25%) in RPBE. In rev-vdW-DF2, all of them were too strong. RPBE's error is mostly that of NH₃ and two alkanes, which it binds too weakly or not at all. In rev-vdW-DF2, 7 differences between them of over 0.2 eV (0.61 on average) were 25% off, and 100% had the right sign. So rev-vdW-DF2 missed our pass mark (0.2 eV and 25%, with differences under 50% off and 85% right in sign). Trends between faces are barely tested. No measured case had a halogen, a precursor or a large ligand, or was on Mo or a compound.", "In all 26 whole reactions that were checked against tabulated enthalpies (of metal halides, carbonyls and RuO₄), all four methods put the way from the gaseous precursor to the film too far uphill, by a mean 1.6 to 1.9 eV a molecule (47% to 57% of the mean size). Their spread doesn't show this error, and how it's shared among the steps is unknown.", "A random 75 early fragments were searched again, about three times as hard and from another seed. In rev-vdW-DF2 that found a state over 0.1 eV lower (3% of a mean formation energy) in 6 of them, by at most 0.8 eV. The larger ones among them had had about 50 to 65 starts on PET-MAD, where later ones have 112."], "formation_energy_eV": {"reaction": "Al(solid) + 7 CH4(g) → Al(CH3CH(CH2)CH3)(CH2CHCH2)* + 7 H2(g)", "rev-vdW-DF2": 3.45, "r²SCAN+rVV10": 3.93, "optB88-vdW": 3.26, "RPBE": 5.68, "range": "2.42 eV, 59% of their mean size (0.67 eV without RPBE)", "signs": "agree"}, "in_rev-vdW-DF2": {"bonded": "Al to 2 Al and 2 Rh; C to 1 Rh", "bonds_to_the_slab_Å": {"Al1–Rh(s)": [2.55, 2.57], "Al1–Al(s)": [2.85, 3.05], "C20–Rh(s)": [2.28]}, "own_bonds_Å": {"Al1–C2": 2.0, "C2–C5": 1.54, "C5–C7": 1.53, "C5–C11": 1.53, "Al1–C15": 2.15, "C15–C18": 1.43, "C18–C20": 1.41}, "bader_charge_e": 0.65, "bader_charges_e": {"Al1": 1.92, "C2": -0.66, "C5": 0.08, "C7": 0.01, "C11": 0.02, "C15": -0.5, "C18": -0.06, "C20": -0.12}, "work_function_eV": {"clean": 5.05, "with_it": 4.49}, "d_band_centre_of_the_bonded_atoms_when_clean_eV": -1.61, "largest_move_of_a_slab_atom_Å": 0.15, "wavenumbers_cm-1": "38 50 58 71 78 89 121 137 152 187 201 244 267 282 311 345 368 380 416 479 602 617 648 687 794 809 895 916 929 932 936 986 989 1006 1039 1140 1151 1180 1208 1224 1289 1300 1342 1353 1361 1385 1421 1429 1437 1447 1451 1478 2809 2882 2913 2923 2923 2932 2971 2980 2982 2985 2995 2999 3013 3077", "poses_and_their_eV_above_it_on_the_structures_mesh": [["Al to 2 Al and 2 Rh; C to 1 Rh", 0.0], ["Al to 1 Al and 2 Rh; C to 1 Rh (×2)", 0.03]], "structure_Å": "Al1 0.00 0.00 1.95; C2 -1.03 0.88 3.42; H3 -0.79 0.38 4.38; H4 -2.10 0.67 3.22; C5 -0.83 2.40 3.59; H6 -1.01 2.88 2.61; C7 0.60 2.73 4.01; H8 1.33 2.38 3.25; H9 0.75 3.81 4.14; H10 0.85 2.24 4.97; C11 -1.84 3.00 4.57; H12 -1.70 4.09 4.68; H13 -1.73 2.55 5.57; H14 -2.87 2.82 4.23; C15 1.32 -1.33 3.00; H16 0.50 -1.90 3.47; H17 1.68 -0.51 3.65; C18 2.38 -2.14 2.51; H19 3.37 -1.66 2.42; C20 2.34 -3.52 2.24; H21 3.29 -4.06 2.39; H22 1.46 -4.08 2.58; Al(s) -1.87 1.35 -0.03; Al(s) 1.64 -1.09 -0.11; Rh(s) 0.74 1.32 -0.13; Rh(s) -0.96 -1.09 -0.15; Rh(s) 2.46 -3.53 -0.04"}, "run_times": ["a search for a fragment's poses with the learned potential PET-MAD (86 atoms): 1,501 s on 16 vCPUs (Intel Xeon).", "relaxations with a learned potential, and not DFT (86 atoms): 37 s on one shared H100.", "rev-vdW-DF2 relaxation of a slab, 6 runs (64 to 86 atoms): 21 to 196 s each on 16 vCPUs (AMD EPYC, Intel Xeon).", "rev-vdW-DF2 single point on a slab, with a search for lower electronic states, 4 runs (64 to 86 atoms): 12 to 234 s each on 16 vCPUs (AMD EPYC).", "r²SCAN+rVV10 single point on a slab, with a search for lower electronic states, 2 runs (64 to 86 atoms): 72 to 101 s each on 16 vCPUs (AMD EPYC).", "optB88-vdW single point on a slab, with a search for lower electronic states, 2 runs (64 to 86 atoms): 21 to 59 s each on 16 vCPUs (AMD EPYC, Intel Xeon).", "RPBE single point on a slab, with a search for lower electronic states, 2 runs (64 to 86 atoms): 18 to 34 s each on 16 vCPUs (AMD EPYC).", "rev-vdW-DF2 force constants of an adsorbate by finite differences in the DFT code, 4 runs (86 atoms): 369 to 507 s each on 16 vCPUs (AMD EPYC, Intel Xeon)."]}